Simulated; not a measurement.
{"formula": "Na2FeS2", "space_group": "Ibam", "property": "refractive index and optical absorption", "method": {"name": "r²SCAN by independent particles, moved to HSE06's gap, without excitons, local fields, phonons or spin–orbit coupling", "program": "dft", "known_error": "We have no test on magnets, and in our tests on 54 other crystals with direct gaps over 1.2 eV, it missed the refractive index measured below the gap by 3% on average."}, "notes": ["In a magnet one shift for all transitions is crude, and those within an ion's own shell, which colour many such crystals, are missing.", "HSE06 can open a false gap in a magnetic chalcogenide, pnictide or intermetallic compound of V, Cr, Fe, Co or Ni that is really a metal, or make a real gap far too wide: in one of our tests three times the measured one.", "The onsets share the error of HSE06's gap. In our tests on 44 magnetic insulators of 3d metals, HSE06 missed the measured gap, mostly an edge of absorption, by 0.7 eV on average, and was usually too wide.", "The remaining notes are on the crystal's structure and ground state.", "r²SCAN can choose the wrong magnetic order, or give one to a crystal that really has none.", "r²SCAN puts the magnetic metals Cr, Fe and Co too low in energy beside many of their compounds, so this crystal's energy above the hull may be too high."], "caution": "Some of these results are doubtful; see the notes after them.", "values": {"refractive_index_at_long_wavelengths": 2.19, "electronic_permittivity": 4.78, "refractive_index_at_589_nm": 2.45, "refractive_index_at_589_nm_by_polarisation": {"along a": 2.2, "along b": 2.12, "along c": 2.94}, "birefringence_at_long_wavelengths": 0.406, "birefringence_at_589_nm": 0.817, "abbe_number": null, "onset_of_direct_absorption_at_1_per_μm_eV": 2.54, "onset_above_band_gap_eV": 0.27, "onset_of_direct_absorption_at_10_per_μm_eV": 2.63, "direct_absorption_at_589_nm_per_μm": 0, "efficiency_of_an_ideal_solar_cell_0.5_μm_thick_by_direct_absorption_percent": 12.6}, "structure": {"cell": {"a": 6.395, "b": 11.425, "c": 5.563}, "sites": [["Na", "8j", 0.1552, 0.3543, 0], ["Fe", "4a", 0, 0, 0.25], ["S", "8j", 0.2146, 0.1116, 0]], "relaxed_in": "r²SCAN", "starting_structure": "a calculated one from the Open Quantum Materials Database"}, "ground_state": {"method": "r²SCAN", "program": "dft", "energy_above_hull_meV_per_atom": 3, "magnetic_order": "antiferromagnetic"}, "notes_on_the_results": {"notes": ["Every transition is moved up by 0.98 eV, which makes the least direct gap 2.31 eV, as in HSE06. The band gap in HSE06 is 2.27 eV, and without phonons nothing is absorbed between the two.", "The transition across r²SCAN's least direct gap is forbidden or nearly so: its Kane energy 2|p|²/m is under 0.01 eV. No transition at that point up to 3.0 eV higher has a mean Kane energy of 1 eV.", "Some polarisation reaches 1 per μm at 2.36 eV, and at 2.94 eV all of them do, a spread of 0.57 eV. By axis, it is first reached at 2.77 eV along a, 2.79 eV along b and 2.36 eV along c. In between, the strongest absorption falls back to 1.4 per μm, at 2.45 eV.", "Up to 9 eV, the mean ε₂, smoothed by 0.1 eV, has peaks of 6.3 at 2.8 eV, 1.9 at 3.8 eV, 3.0 at 4.8 eV and 4.4 at 5.6 eV.", "The mean index rises by 0.6149 from 656 to 486 nm, for an Abbe number of 2.4, which doesn't count, since the crystal absorbs at or near those wavelengths.", "Sunlight (AM1.5G) offers 9.4 mA/cm² above the band gap of 2.27 eV, of which a film 500 nm thick on a mirror, with no reflection at its front, absorbs 7.0. With only the radiative loss of a perfect absorber with that gap, a film's efficiency would be 12.6%.", "The order of its spins splits polarisations that the given structure makes alike, so the spread of the onsets is unsure, and the birefringence may owe something to that order.", "The remaining notes are on the crystal's structure and ground state.", "Without a U, the gap in r²SCAN of a compound with moments on an open d shell can be several times too narrow."]}, "run_times": {"this_property": ["HSE06 single point with band energies (20 atoms, 25 k-points, bands at 9 k-points, spin-polarised): 54 s on 16 vCPUs (Intel Xeon).", "r²SCAN single point with independent-particle optics (20 atoms, 128 k-points, 64-point k-mesh for the optics, 190 bands, k·p interpolation between the k-points, spin-polarised): 83 s on 16 vCPUs (AMD EPYC).", "r²SCAN single point with independent-particle optics (20 atoms, 128 k-points, 1 k-point for the optics, 49 empty bands, spin-polarised): 45 s on 16 vCPUs (AMD EPYC).", "Together these used 49 vCPU-minutes."]}}